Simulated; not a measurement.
{"formula": "Na3As", "space_group": "P6_3/mmc", "property": "point defect", "of": {"defect": "C on As's site"}, "method": {"name": "HSE06 supercell at one k-point, with the atoms held where r²SCAN left them after a search in PBEsol, and corrected for its size", "program": "VASP 6.6.1, with our DFT code for the band gap and the permittivities, our DFT code for the step to the valence-band top, and pydefect 0.10.1 for the correction", "known_error": "Only two deep acceptors' levels were checked, which were 0.06 and 0.13 eV deeper than measured. Any check of this hybrid's levels against measurement, here or in the notes, used r²SCAN's step from the supercell's highest filled level to the valence-band top. None was repeated with the hybrid's own step, which is used here. That step is calculated in our DFT code, and is taken to be the same in VASP."}, "notes": ["Charges from +3 to −1 were calculated, in a supercell of 48 atoms whose images lie 10.1 Å apart. There, at one mean-value k-point, away from Γ, VASP relaxed 20 defect structures with PBEsol, and then, with r²SCAN, the best at each charge that the defect held. A relaxation stops, often at its first step in the second functional, once it is predicted to gain under 4 meV more in the first or 8 meV in the second, and that gain is counted. One that runs out of steps may have up to 50 meV left. The size correction (after Kumagai and Oba) uses a static permittivity of 12.2 to 13.4 by axis."], "caution": "Some of these results are doubtful; see the notes after them.", "values": {"host_band_gap_eV": 0.74, "stable_charges": [2, 1, 0], "transition_levels": [{"charges": "+2/+1", "above_valence_band_eV": 0.6, "below_conduction_band_eV": 0.14}, {"charges": "+1/0", "above_valence_band_eV": 0.71, "below_conduction_band_eV": 0.03}]}, "structure": {"cell": {"a": 5.04, "c": 8.976}, "sites": [["Na", "2b", 0, 0, 0.25], ["Na", "4f", "1/3", "2/3", 0.5808], ["As", "2c", "1/3", "2/3", 0.25]], "relaxed_in": "r²SCAN", "starting_structure": "a calculated one from the Materials Project"}, "ground_state": {"method": "r²SCAN", "program": "our DFT code", "energy_above_hull_meV_per_atom": 0, "magnetic_order": "none"}, "notes_on_the_results": {"notes": ["VASP then ran HSE06 on four of the defect's structures and on the perfect cell, with the atoms held. Those are the states that were stable in r²SCAN or might become so, and the hybrid hasn't tested any other charge. The valence-band top is the perfect cell's highest level, moved by HSE06's own step from its k-point to the true top, and the gap of 0.7 eV is HSE06's by our DFT code. The step from the perfect cell's highest filled level to the valence-band top is 0.12 eV, by two HSE06 runs in our DFT code on r²SCAN's structures: the perfect supercell at its one k-point, and the crystal's own cell on a k-mesh. Having only one k-point shifts that level, usually downwards through the exact exchange, and counting the step from it cancels that error.", "As the Fermi level rises through the gap, the defect's charge goes from +2 to +1, then 0. (+2/+1) lies 0.60 eV above the valence-band top and 0.14 eV below the conduction-band bottom. (+1/0) lies 0.71 eV above the valence-band top and 0.03 eV below the conduction-band bottom. No negative state was found to be stable in the gap.", "Counting from the valence-band top, the study from r²SCAN's energies, in the same gap, has (+2/+1) at 0.53 eV; (+1/0) at 0.69 eV.", "At a charge of 0, with one unpaired electron and 79% of the atoms' spin on one C, it has 9 Na at 2.60 to 3.47 Å, where As had 11 Na at 2.91 to 3.28 Å (of which 2 Na are now 3.49 to 3.57 Å away). At a charge of +1, with two unpaired electrons and 83% of the atoms' spin on one C, it has 8 Na at 2.67 to 3.48 Å, where As had 11 Na at 2.91 to 3.28 Å (of which 3 Na are now 3.58 to 3.67 Å away). At a charge of +2, with one unpaired electron and 67% of the atoms' spin on one C, it has 1 As at 1.84 Å and 3 Na at 2.50 to 2.56 Å, where As had 11 Na at 2.91 to 3.28 Å (of which 8 Na are now 3.77 to 5.96 Å away), and lies 4.1 Å off the site, and one As atom has moved 0.7 Å towards the defect's site.", "At a charge of +1 at least one starting structure didn't settle, or rearranged the whole cell, and is left out.", "Each charge's spin was chosen at a k-point that splits degenerate levels, and in PBEsol unless another came close there, so a higher one may be the true one. At a charge of +2 it has moved so far that it is really an interstitial beside a vacancy. Only the nearest neighbours are listed, so longer bonds may be left out.", "The charge +1 is stable by only 0.05 eV, which is within this method's error, so it may not be stable at all.", "The remaining notes are on the crystal's structure and ground state.", "At its size, the gap in r²SCAN is typically 20 to 40% too narrow, by our tests, and can be under half the real one."]}, "run_times": {"this_property": ["Our DFT code, r²SCAN single point (8 atoms, 75 k-points): 5 s on 4 vCPUs (Intel Xeon).", "Our DFT code, HSE06 single point with band energies (8 atoms, 81 k-points, bands at 1 k-point): 29 s on 16 vCPUs (Intel Xeon).", "Our DFT code, r²SCAN single point with band energies (8 atoms, 144 k-points, bands at 4 k-points): 8 s on 4 vCPUs (Intel Xeon).", "Our DFT code, r²SCAN DFPT Γ-point phonons, permittivity and Born charges with their ground state (8 atoms, 320 k-points, further k-points of its own for the field's response): 54 s on 16 vCPUs (Intel Xeon).", "pydefect, finite-size charge corrections, 27 runs: 2 to 3 s each on 4 vCPUs, summing to 61 s.", "Our DFT code, HSE06 single point of the perfect supercell for the step to the valence-band top (48 atoms, 1 k-point): 25 s on 16 vCPUs (Intel Xeon).", "Our DFT code, HSE06 single point with band edges for the step to the valence-band top (8 atoms, 108 k-points): 12 s on 16 vCPUs (Intel Xeon).", "Its runs, timed or not, include those on the perfect crystal, and the semilocal search for the defect's structures."]}}